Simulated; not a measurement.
{"formula": "Zn2SnGeN4", "space_group": "I-4", "property": "electric field gradients and quadrupole couplings", "method": {"name": "r²SCAN", "program": "dft", "known_error": "In our tests on 74 crystals, 83 quadrupole couplings of various elements lay typically 10% from the measured ones, and within 25% four times in five, though small ones can be far off."}, "notes": ["The gradients are for atoms at rest. Vzz is the tensor's principal value of largest size. A coupling is the size of eQVzz/h, for the isotope's tabulated quadrupole moment Q (Stone, IAEA, INDC(NDS)-0833, 2021). A site's number counts its element's sites in the structure's order.", "Spin–orbit coupling is left out, which can move the gradients at and beside Sn. In our tests it moved some heavy elements' by next to nothing, and Bi's in Bi₂Se₃ by over half.", "The remaining notes are on the crystal's structure and ground state.", "The gap in r²SCAN is typically 20 to 30% too narrow, by our tests."], "caution": "Some of these results are doubtful; see the notes after them.", "values": {"sites": {"Zn1": {"Vzz_1e21_V_per_m2": -0.81, "asymmetry": 0.0, "isotope": "67Zn", "quadrupole_coupling_size_MHz": 2.38, "highest_NQR_line_MHz": 0.713}, "Zn2": {"Vzz_1e21_V_per_m2": 3.64, "asymmetry": 0.0, "isotope": "67Zn", "quadrupole_coupling_size_MHz": 10.7, "highest_NQR_line_MHz": 3.22}, "Sn": {"Vzz_1e21_V_per_m2": -3.51, "asymmetry": 0.0}, "Ge": {"Vzz_1e21_V_per_m2": -0.44, "asymmetry": 0.0, "isotope": "73Ge", "quadrupole_coupling_size_MHz": 2.08, "highest_NQR_line_MHz": 0.347}, "N": {"Vzz_1e21_V_per_m2": -3.06, "asymmetry": 0.98, "isotope": "14N", "quadrupole_coupling_size_MHz": 1.51, "highest_NQR_line_MHz": 1.5}}}, "structure": {"cell": {"a": 4.647, "c": 9.166}, "sites": [["Zn", "2a", 0, 0, 0], ["Zn", "2c", 0, 0.5, 0.25], ["Sn", "2b", 0, 0, 0.5], ["Ge", "2d", 0, 0.5, 0.75], ["N", "8g", 0.2306, 0.2647, 0.8673]], "relaxed_in": "r²SCAN", "starting_structure": "a calculated one from the Open Quantum Materials Database"}, "ground_state": {"method": "r²SCAN", "program": "dft", "energy_above_hull_meV_per_atom": 15, "magnetic_order": "none"}, "notes_on_the_results": {"notes": ["By Löwdin's projections, N's p orbital along the axis of Vzz holds 1.66 electrons, and the two across it 1.45 each on average. These counts move charge from anions to cations, so they compare only between sites with like neighbours, and to about 0.03 electron. In our tests such counts followed large changes of a gradient, but not always those of about 10%.", "Where the asymmetry is near 1, Vzz's sign and axis say little."]}, "run_times": {"this_property": ["r²SCAN single point with electric field gradients (8 atoms, 432 k-points): 16 s on 4 vCPUs (AMD EPYC).", "r²SCAN single point (8 atoms, 432 k-points): 15 s on 4 vCPUs (AMD EPYC).", "Together these used 2.1 vCPU-minutes."]}}